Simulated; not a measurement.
{"formula": "Y5RhPd4", "space_group": "P4/mmm", "property": "optical response and colour of a metal", "method": {"name": "r²SCAN", "program": "dft", "known_error": "In our tests on 21 metals, its reflectance near 633 nm missed the measured one by 4 percentage points in the median, but by 19 to 28 in copper, TiN and AuAl₂, and in an earlier test by 38 in VN."}, "notes": ["The spectrum is that of independent particles, without local fields or spin–orbit coupling. The free electrons' damping isn't calculated, but taken as 0.1 eV. The transitions between bands are smeared by 0.1 eV, and their lifetimes, which would smooth peaks and dips, are left out.", "A reflectance is a flat surface's at normal incidence, and the colour is that of its mirror reflection in daylight. They and ε are means over polarisations. The film is free-standing and has that mean ε, and the sunlight is AM1.5G. The sphere is far smaller than the wavelength, and a value for a range is a mean over photon energy.", "The lowest plasmon is taken as the first energy at which ε₁ rises through zero with an ε₂ under 2, or under 5 if that zero is sharp. The strongest peak of energy loss can lie far higher. Over 8 eV ε₁ often grazes zero, so the plasmon can be many eV wide, and another zero could have counted. Its energy hasn't been tested against measurement."], "values": {"unscreened_plasma_energy_of_free_electrons_eV": 5.59, "least_unscreened_plasma_energy_over_polarisations_eV": 4.77, "polarisation_of_plasmon_and_onset": "across c", "lowest_plasmon_eV": 11.14, "interband_onset_eV": null, "reflectance_percent": {"450 nm": 35, "550 nm": 47, "633 nm": 57, "650 nm": 59}, "permittivity_at_633_nm": {"ε1": -5.4, "ε2": 8.7}, "interband_ε2": {"0.5 eV": 36, "0.75 eV": 11, "1 eV": 11, "1.25 eV": 13, "1.5 eV": 13, "2 eV": 8.1, "3 eV": 6.0, "5 eV": 9.7}, "plasmonic_quality_−ε1/ε2_at_633_nm": 0.62, "colour_CIELAB": {"L*": 75, "a*": 3, "b*": 14, "C*": 15}, "sunlight_absorbed_by_an_opaque_piece_percent": 39, "daylight_through_a_10_nm_film_percent": 47, "width_of_hyperbolic_range_eV": 0.0, "absorption_of_a_small_sphere_in_water_um2_per_um3": {"400 to 700 nm": 31, "700 to 1350 nm": 7.4}, "mean_interband_ε2_from_800_to_2500_nm": 14}, "structure": {"cell": {"a": 3.48, "c": 17.435}, "sites": [["Y", "1a", 0, 0, 0], ["Y", "2g", 0, 0, 0.2022], ["Y", "2g", 0, 0, 0.4043], ["Rh", "1d", 0.5, 0.5, 0.5], ["Pd", "2h", 0.5, 0.5, 0.1011], ["Pd", "2h", 0.5, 0.5, 0.3022]], "relaxed_in": "r²SCAN", "starting_structure": "a calculated one from the Alexandria database"}, "ground_state": {"method": "r²SCAN", "program": "dft", "energy_above_hull_meV_per_atom": 25, "magnetic_order": "none"}, "notes_on_the_results": {"notes": ["The free electrons' plasma energy is 5.59 eV (6.0 across c and 4.8 along c). The plasmon is given for light polarised across c, where the crystal conducts best. That polarisation's ε₁ first rises through zero at 2.69 eV, but with an ε₂ of 7.0 that is too damped to count as a plasmon. The lowest zero that is sharp, or has little loss, is the plasmon at 11.14 eV.", "Up to 8 eV, the mean ε₂ of the transitions between bands has local peaks of 13 at 1.4 eV and 9.8 at 4.8 eV. For light polarised across c, the ε₂ of the transitions between bands is already over 1 at 0.3 eV, the lowest energy that is looked at, so no onset is given. A clear window, in which it stays under 1 just above the plasmon, is looked for only where the plasmon lies under 5 eV.", "At 633 nm, depending on the polarisation, it reflects 55% across c and 59% along c, a contrast of 4 points.", "Between 0.5 and 5 eV, a small sphere of it in water absorbs with its most prominent peak at 3.00 eV, where its cross-section for each volume is 36 μm² per μm³ and ε is 0.46 + 6.5i for the polarisation that absorbs most. By 5 eV that cross-section has risen further, to 44. The sphere's plasmon needs ε₁ near −3.5 and a small ε₂.", "From 5.58 eV to 5.84 eV, ε₁ is negative for one polarisation and positive for another. But to count as hyperbolic it has to be larger in size than ε₂ in both, and no such range is 0.05 eV wide. Within that stretch it comes nearest at 5.64 eV, where ε is −0.40 + 9.5i across c and 0.37 + 9.0i along c."]}, "run_times": {"this_property": ["r²SCAN single point with independent-particle optics (10 atoms, 324 k-points, 162-point k-mesh for the optics, 187 bands, k·p interpolation between the k-points): 1.9 min on 4 vCPUs (AMD EPYC)."]}}